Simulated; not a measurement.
{"formula": "Ti(HPO3)2", "space_group": "P-3", "property": "orbital make-up of the electronic states", "method": {"name": "r²SCAN+U+rVV10 (U = 1.4 eV on Ti), with Löwdin's projections of the states", "program": "our DFT code", "known_error": "In our tests on eleven compounds of Cr to Ni, VASP's U, which acts on other orbitals than our DFT code's, gave the d states 1 to 9 points more of the valence edge, in one made the lowest empty state another band's, and moved the d states' centre up by up to 0.4 eV and the anion's p down by up to 0.6 in the five where those were compared, while another choice of orbitals often changes a share by 10 to 60% of itself."}, "notes": ["Our DFT code projects the states on free atoms' orbitals, made orthogonal by Löwdin's method, and our own script averages over energy, so counts and shares are approximate.", "A shell's centre is the mean energy of the middle 80% of its filled states, over all its element's atoms, and its marks are the means around their 10% and 90% points. Its count includes its share of the bonds, so a formally empty shell has one too.", "What a shell has below the lowest energy that is counted, as in the 2s bands of N, O and F, is left out, so its count can be short.", "Energies are from the valence-band top, and states are counted down to −12 eV. A shell may have gaps between its marks, so its centre is a mean and needn't be a level. Weight in a distant band can pull a mark far out, and the centre too.", "The U lowers the filled states of the shell that it acts on and raises the empty ones, so these figures depend on its size.", "The shares of the highest filled and the lowest empty state are means over any states that are degenerate with them. Those within 0.3 eV can differ, since a flatter band nearby can outweigh that state.", "The rest of the states lies in shells that aren't named, such as most elements' outer s, or in no orbital, as between the atoms. Most metals' empty p shells aren't projected on, so their neighbours' counts and shares take in part of that weight.", "The remaining notes are on the crystal's structure and ground state.", "In our tests on oxides, the gap in r²SCAN with a U missed measured ones by 0.5 eV on average, and was about as often too wide as too narrow."], "structure": {"cell": {"a": 5.059, "c": 5.647}, "sites": [["Ti", "1a", 0, 0, 0], ["H", "2d", "1/3", "2/3", 0.523], ["P", "2d", "1/3", "2/3", 0.2762], ["O", "6g", 0.0882, 0.3479, 0.1987]], "relaxed_in": "r²SCAN+U+rVV10 (U = 1.4 eV on Ti)", "starting_structure": "a calculated one from the Alexandria database"}, "values": {"filled_shells": {"Ti 3d": {"electrons_per_atom": 1.9, "centre_eV": -3.6, "lower_mark_eV": -6.8, "upper_mark_eV": -1.1}, "H 1s": {"electrons_per_atom": 1.0, "centre_eV": -3.58, "lower_mark_eV": -8.2, "upper_mark_eV": -0.5}, "P 3p": {"electrons_per_atom": 1.4, "centre_eV": -4.98, "lower_mark_eV": -6.6, "upper_mark_eV": -2.7}, "O 2p": {"electrons_per_atom": 5.0, "centre_eV": -2.54, "lower_mark_eV": -6.0, "upper_mark_eV": -0.4}}, "shares_within_0.3_eV_of_the_valence_band_top_percent": {"O 2p": 90, "H 1s": 5, "Ti 3d": 1, "P 3p": 1, "the rest": 3}, "shares_within_0.3_eV_of_the_conduction_band_bottom_percent": {"Ti 3d": 82, "O 2p": 11, "P 3p": 3, "the rest": 4}, "shares_of_the_highest_filled_state_percent": {"O 2p": 86, "H 1s": 9, "Ti 3d": 1, "P 3p": 1, "the rest": 3}, "shares_of_the_lowest_empty_state_percent": {"Ti 3d": 83, "O 2p": 7, "P 3p": 3, "the rest": 6}}, "ground_state": {"method": "r²SCAN+U+rVV10", "program": "our DFT code", "energy_above_hull_meV_per_atom": 0, "magnetic_order": "none"}, "run_times": {"this_property": ["Our DFT code, r²SCAN+U+rVV10 single point with density of states (11 atoms, 180 k-points, 1,690-point k-mesh for the density of states): 14 s on 16 vCPUs (Intel Xeon)."]}}